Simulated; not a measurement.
{"formula": "Mg4Ta2O9", "space_group": "P-3c1", "property": "doping limits", "method": {"name": "r²SCAN supercells of the charged native defects, at one k-point, corrected for their size, and set against HSE06's band edges, with the energies of some that come near setting a limit from a larger supercell of 270 atoms", "program": "VASP 6.6.1, with our DFT code for the band edges and the permittivity, and pydefect 0.10.1 for the correction", "known_error": "Where two crystals' limits differed by 0.75 eV or more, the one with the lower value had reached the higher measured carrier density in 26 of 26 p-type pairs, mostly against three oxides, and 36 of 47 n-type ones, and in wide gaps the limits can be too hopeful by 0.7 eV or more."}, "notes": ["The limits are from vacancies of Mg, Ta and O; interstitial Mg, Ta and O; the antisites O on Mg, O on Ta, Mg on O, Ta on O, Ta on Mg and Mg on Ta. Net charges are in brackets, with any spin. With its electrons paired, each is taken at its usual charges, or, if it has none, at growing charges of both signs, up to one that is too great for it, and beyond 4 only as far as its ions' full charges lead. Unpaired electrons are tried where one of those states has a level for them. A listed state needn't be the defect's stable one anywhere in the gap, and at a high charge may include carriers that the host traps beside it. The supercell has 120 atoms, and its images lie 10.3 Å apart. There, at one mean-value k-point, away from Γ, VASP relaxed 121 defect structures with PBEsol, and then, with r²SCAN, each defect's best at each charge that it held. A relaxation stops, often at its first step in the second functional, once it is predicted to gain under 4 meV more in the first or 8 meV in the second, and that gain is counted. One that runs out of steps may have up to 50 meV left. The size correction (after Kumagai and Oba) uses a static permittivity of 11.4 to 12.9 by axis.", "A limit is the Fermi level at which the first of these native defects costs nothing, and says nothing of whether a dopant dissolves or is shallow.", "The remaining notes are on the crystal's structure and ground state.", "In a wide-gap oxide of Ti, V, Nb, Ta, Mo or W, the gap in r²SCAN is typically 0 to 15% below the measured edge of absorption, by our tests."], "caution": "Some of these results are doubtful; see the notes after them.", "structure": {"cell": {"a": 5.156, "c": 14.03}, "sites": [["Mg", "4d", "1/3", "2/3", 0.0162], ["Mg", "4d", "1/3", "2/3", 0.3094], ["Ta", "4c", 0, 0, 0.1426], ["O", "6f", 0.2885, 0, 0.25], ["O", "12g", 0.0287, 0.3467, 0.9153]], "relaxed_in": "r²SCAN", "starting_structure": "a measured one from the Crystallography Open Database"}, "values": {"host_band_gap_eV": 5.95, "p_type_limit_above_valence_band_eV": 1.68, "n_type_limit_below_conduction_band_eV": 0.47, "growth_for_these_limits": "the best for each doping", "are_only_lower_bounds": true}, "ground_state": {"method": "r²SCAN", "program": "our DFT code", "energy_above_hull_meV_per_atom": 0, "magnetic_order": "none"}, "notes_on_the_results": {"notes": ["Aligned by the mean electrostatic potential, HSE06's valence-band top lies 0.79 eV below r²SCAN's, and its conduction-band bottom 0.33 eV above r²SCAN's, whose gap is 4.83 eV with the supercell's settings. These values leave out spin–orbit coupling, which narrows the ground state's gap by 0.06 eV. HSE06 can make a gap this wide too narrow, and both limits too hopeful. In our tests the limits were up to 0.7 eV too hopeful in main-group oxides and nitrides, and the gaps fell shortest in salts, while those of titanates and a tantalate were about right. The chemical potentials are bounded by the crystal's competing phases, calculated in our DFT code with r²SCAN at 0 K, and by O₂ at 1000 K and 1 bar, with free energies from CODATA and the NIST-JANAF tables. Any lower form of its own formula is ignored.", "With r²SCAN, VASP also relaxed the defects that come within 0.2 eV of setting a limit in a larger supercell, of 270 atoms whose images lie 15.5 Å apart, and corrected them likewise. That changed their energies by +0.12 eV for Ta on Mg (3+), −0.12 eV for interstitial Mg (2+), +0.01 eV for the Mg vacancy (2−) and −0.09 eV for Mg on Ta (3−). The results include those changes, while the structures and the other defects' energies are the first cell's. The first cell alone gave a p-type limit of 1.72 eV and an n-type limit of 0.48 eV. In our tests, doubling the cell once more moved such defects' pinning levels by 0.03 eV on average, either way, and by 0.16 at most.", "p-type limit: 1.68 eV, counted from the valence-band top into the gap. With the Fermi level there, Ta on Mg (3+) costs nothing. This is in the growth that favours p-type doping most, with chemical potentials, counted from the elements at 0 K, of −4.85 eV for Mg, −8.59 eV for Ta and −1.10 eV for O, in equilibrium with O₂ gas at 1000 K and 1 bar and solid MgO from the Materials Project.", "In that growth, with the Fermi level at the valence-band top, the formation energies, in the order in which the donors would pin it, are −5.03 eV for Ta on Mg (3+), −3.18 eV for interstitial Mg (2+), −1.82 eV for the O vacancy (2+), −4.05 eV for interstitial Ta (5+), −2.85 eV for Mg on O (4+), −1.10 eV for Ta on Mg (2+, spin 1/2), −3.47 eV for Ta on O (7+), −1.48 eV for interstitial Ta (4+, spin 1/2), −2.05 eV for Ta on O (6+, spin 1/2), −0.56 eV for Mg on O (3+, spin 1/2), 1.18 eV for Ta on O (5+), 3.37 eV for Ta on O (4+, spin 1/2), 2.44 eV for Mg on O (2+), 1.39 eV for the O vacancy (+, spin 1/2), 3.81 eV for O on Mg (2+), 2.03 eV for interstitial Mg (+, spin 1/2), 6.56 eV for Ta on O (3+), 4.26 eV for O on Mg (+, spin 1/2), 10.29 eV for Ta on O (2+, spin 1/2), 7.26 eV for Mg on O (+, spin 1/2), 7.54 eV for O on Ta (+, spin 1) and 14.89 eV for Ta on O (+). Ta on Mg (3+) has 6 O at 1.96 to 2.04 Å, where Mg had 6 O at 2.07 to 2.15 Å.", "n-type limit: 0.47 eV, counted from the conduction-band bottom into the gap. With the Fermi level there, the Mg vacancy (2−) costs nothing. This is in the growth that favours n-type doping most, with chemical potentials, counted from the elements at 0 K, of −1.41 eV for Mg, 0.00 eV for Ta and −4.54 eV for O, in equilibrium with elemental Ta and solid MgO from the Materials Project.", "In that growth, with the Fermi level at the conduction-band bottom, the formation energies, in the order in which the acceptors would pin it, are −0.94 eV for the Mg vacancy (2−), −0.95 eV for Mg on Ta (3−), 0.60 eV for interstitial O (2−), 3.00 eV for the Ta vacancy (5−), 5.11 eV for O on Ta (7−), 3.97 eV for O on Mg (4−), 6.36 eV for O on Ta (6−, spin 1/2), 4.74 eV for the Ta vacancy (4−, spin 1/2), 2.53 eV for Mg on Ta (2−, spin 1/2), 7.20 eV for O on Ta (5−), 6.89 eV for Mg on O (4−), 5.65 eV for O on Mg (3−, spin 1/2), 8.82 eV for O on Ta (4−, spin 1/2), 7.17 eV for Ta on O (3−), 5.05 eV for Mg on O (2−), 5.28 eV for O on Mg (2−), 6.88 eV for Ta on O (2−, spin 1/2), 3.64 eV for interstitial O (−, spin 1/2), 11.21 eV for O on Ta (3−), 4.62 eV for the Mg vacancy (−, spin 1/2), 5.20 eV for Mg on O (−, spin 1/2), 13.45 eV for O on Ta (2−, spin 1/2), 6.87 eV for Ta on O (−), 8.81 eV for O on Mg (−, spin 1/2) and 17.12 eV for O on Ta (−, spin 1). Where a defect costs more at a greater charge, by these energies it never takes that charge with the Fermi level in the gap. For a lower form of O on Mg (4−) there is only a rough estimate from PBEsol, by which it would pin the Fermi level later. Around the Mg vacancy (2−), its 6 nearest O (at first 2.07 to 2.15 Å away) move about 0.15 Å outwards.", "O on Mg (4+), O on Mg (3+), O on Ta (3+) and O on Ta (2+) are left out, since each doesn't hold that charge here, and takes electrons from the valence band or from distant atoms. Mg on O (3−) is left out, since it doesn't hold that charge here, and gives electrons to the conduction band or to distant atoms. Whether a defect holds a charge was tested only in PBEsol or r²SCAN, so a state that is left out might be held with the Fermi level between r²SCAN's band edge and HSE06's. One of the runs for O on Mg (4−) gave no usable energy, so a cheaper form may have been missed. A hole or an electron in a wide orbital that is made of a band's own states is taken to move with that band's edge from r²SCAN to HSE06. The formation energies above include that change, which is 0.79 eV for the Mg vacancy (−, spin 1/2) and 1.32 eV for Mg on O (4−).", "A self-trapped electron in the perfect crystal, which isn't counted here, costs nothing with the Fermi level 0.65 eV below the conduction-band bottom, so by this method it pins the Fermi level there first."]}, "run_times": {"this_property": ["Our DFT code, HSE06 single point with band energies (30 atoms, 36 k-points, bands at 3 k-points): 1.7 min on 16 vCPUs (AMD EPYC).", "Our DFT code, r²SCAN single point with band energies (30 atoms, 72 k-points, bands at 4 k-points): 19 s on 4 vCPUs (Intel Xeon 6975P-C).", "Our DFT code, r²SCAN DFPT Γ-point phonons, permittivity and Born charges with their ground state (30 atoms, 36 k-points, further k-points of its own for the field's response): 61 s on 16 vCPUs (AMD EPYC).", "pydefect, finite-size charge corrections, 173 runs: 2 to 6 s each on 4 vCPUs (Intel Xeon), summing to 7.6 min.", "Its runs, timed or not, include those on the perfect crystal, and any on an element, but not those behind its hull of competing phases."]}}